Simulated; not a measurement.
{"formula": "Na2(OH)Cl", "space_group": "P2_1/m", "property": "effective masses", "method": {"name": "r²SCAN without spin–orbit coupling or phonons, as the bare bands' conductivity masses, averaged over each edge's carriers at 300 K", "program": "The DFT code and BoltzTraP2 26.3.1", "known_error": "We have no test on bands as narrow as its holes', whose masses depend strongly on the functional, and whose real carriers often hop as small polarons, while in our tests the electrons' masses of 12 semiconductors were 8% off HSE06's."}, "notes": ["A carrier's mass is the harmonic mean over directions.", "The distance to the next band is the least at one k-point, among the states within 0.1 eV of the edge.", "Values are capped at 50 mₑ. A heavier mass is only rough, and the interpolation's noise can make it far too light.", "The remaining notes are on the crystal's structure and ground state.", "The gap in r²SCAN is typically 20 to 30% too narrow, by our tests."], "structure": {"cell": {"a": 5.832, "b": 3.634, "c": 7.267, "beta": 102.1}, "sites": [["Na", "2e", 0.189, 0.25, 0.4392], ["Na", "2e", 0.2094, 0.25, 0.8712], ["O", "2e", 0.7977, 0.25, 0.3461], ["H", "2e", 0.6304, 0.25, 0.2997], ["Cl", "2e", 0.7089, 0.25, 0.8291]], "relaxed_in": "r²SCAN", "starting_structure": "a calculated one, made by putting other elements into a structure from the Materials Project or the Crystallography Open Database and relaxing it with the learned potential PET-OMat"}, "values": {"electron_mass_mₑ": 0.46, "electron_masses_by_direction_mₑ": {"at 11° from the normal to the ab plane": 0.43, "at 11° from a": 0.46, "along b": 0.47}, "electron_density_of_states_mass_mₑ": 0.45, "effective_density_of_conduction_states_at_300_K_per_cm3": 7.5e+18, "conduction_bottom_at": "Γ", "distance_to_the_next_conduction_band_eV": 2.79, "hole_mass_mₑ": 4.1, "hole_masses_by_direction_mₑ": {"along b": 1.5, "along a": 26, "normal to the ab plane": "over 50"}, "hole_density_of_states_mass_mₑ": 8.1, "effective_density_of_valence_states_at_300_K_per_cm3": 5.8e+20, "valence_top_at": "Γ", "distance_to_the_next_valence_band_eV": 0.04}, "ground_state": {"method": "r²SCAN", "program": "dft", "energy_above_hull_meV_per_atom": 2, "magnetic_order": "none"}, "notes_on_the_results": {"notes": ["Holes, whose edge lies at Γ: 1.46 mₑ along b, 26.2 along a and 74 normal to the ab plane, with a harmonic mean of 4.07. Their density-of-states mass, with all bands and valleys, is 8.13 mₑ. At the edge's own wavevector, the next band lies 0.14 eV lower. Among the states within 0.1 eV of the edge, that vertical distance falls to about 0.04 eV."]}, "run_times": {"this_property": ["r²SCAN single point with band energies (10 atoms, 72 k-points, bands at 99 k-points): 12 s on 4 vCPUs (Intel Xeon).", "r²SCAN single point with band energies, 4 runs (10 atoms, 72 k-points): from 6 s (bands at 259 k-points) to 9 s (bands at 320 k-points) on 16 vCPUs, summing to 30 s.", "BoltzTraP2, band interpolation and Boltzmann transport (10 atoms, 5 bands, 623 irreducible k-points): 9 s on 4 vCPUs (Intel Xeon).", "Together these used 9.4 vCPU-minutes."]}}